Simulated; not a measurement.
{"formula": "CsCoCrCl6", "space_group": "C2", "property": "magnetic ground state among collinear orders", "method": {"name": "r²SCAN+U+rVV10 (U = 2.3 eV on Co and 1 eV on Cr)", "program": "dft", "known_error": "On oxides and halides with a U in our tests, it told rightly whether a magnet has a net moment or is an antiferromagnet in 158 of 184, missed measured ordered moments by 0.3 μB on average, and gave an order to 10 of 11 that really have none. Its competing phases and elements may have used any of our builds. Put on one zero, their energies agreed within 0.13 meV per atom in nine of ten, but about one magnetic run in fifty ended in another state."}, "notes": ["The moments are spins alone, and a site's is that within a sphere whose radius is about 0.4 of its atom's shortest bond.", "A label such as Cl3 counts that element's sites, in the structure's order.", "The crystal's structure is within 0.1 Å of space group P312.", "In our tests on five chlorides and bromides, the gap in r²SCAN with a U was up to 1.5 eV too narrow.", "With a U, an order of the d orbitals can distort a crystal far more than it really does."], "caution": "Some of these results are doubtful; see the notes after them.", "values": {"magnetic_order": "ferrimagnetic", "kind_of_order_is_decided_in_this_method": true, "net_moment_μB_per_formula_unit": 0.0, "site_moments_μB": {"Co": 2.66, "Cr": -2.74, "Cl3": 0.05, "Cl2": 0.05, "Cl1": 0.05}, "list_of_orders": [{"order": "the ground state's order (spins opposed in all of the Co–Cr pairs at 3.58 Å, none of the Co–Co pairs at 6.19 Å and none at 7.83 Å)", "energy_meV_per_magnetic_atom": -6.6}, {"order": "spins opposed in all of the Co–Cr pairs at 3.58 Å, none of the Co–Co pairs at 6.19 Å and all at 7.83 Å", "energy_meV_per_magnetic_atom": -6.6}, {"order": "spins opposed in 2/3 of the Co–Cr pairs at 3.58 Å, none of the Co–Co pairs at 6.19 Å and all at 7.83 Å", "energy_meV_per_magnetic_atom": -4.5}, {"order": "parallel spins", "energy_meV_per_magnetic_atom": 0}]}, "structure": {"cell": {"a": 6.183, "b": 10.757, "c": 7.829, "beta": 90.01}, "sites": [["Cs", "2a", 0, 0, 0], ["Co", "2b", 0, 0.3326, 0.5], ["Cr", "2b", 0, 0.6657, 0.5], ["Cl", "4c", 0.1319, 0.5044, 0.6752], ["Cl", "4c", 0.1729, 0.815, 0.674], ["Cl", "4c", 0.188, 0.1782, 0.6724]], "relaxed_in": "r²SCAN+U+rVV10 (U = 2.3 eV on Co and 1 eV on Cr)", "starting_structure": "a calculated one from the Alexandria database"}, "ground_state": {"method": "r²SCAN+U+rVV10", "program": "dft", "energy_above_hull_meV_per_atom": 45}, "notes_on_the_results": {"notes": ["By their coarse meshes of k-points, the list's energies can be several meV off.", "The crystal's relaxation began in space group P312 with 9 atoms in the primitive cell, and didn't keep that symmetry.", "Spins are opposed in all of the Co–Cr pairs at 3.58 Å.", "This is the lowest state found from 13 collinear starts. The list's distances and energies, per Co or Cr atom, are from rougher runs with fewer k-points, on the structure relaxed from parallel spins. With the two compared states relaxed and with the full k-points, this state lies 6.7 meV per Co or Cr atom below parallel spins. The list leaves out further states, from −4.5 up.", "The electrons with a U may settle in several states, and this is the lowest that a search found in this cell. The orbitals with a U have less symmetry than the starting structure, and the atoms were free to follow. A run that starts from free atoms' orbitals, with high parallel spins, ends instead in a metal. That lies 103 meV per atom above the lowest state that a search of the orbitals finds, with both on a starting guess that a learned potential had relaxed and DFT hadn't."]}}